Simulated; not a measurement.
{"formula": "Zn2SnSe4", "space_group": "I-42m", "property": "surface energy and band edges", "of": {"face": "(0 0 1)", "termination": "half a plane of Sn, with 2 Se at 1.36 Å beneath it as cut"}, "method": {"name": "r²SCAN+rVV10 on a slab, with HSE06 for the band edges that are marked so", "program": "dft", "known_error": "In our tests on ten faces, ionisation energies were on average 0.4 eV off in HSE06 and 0.8 in r²SCAN, and up to 1.1 and 1.7 too low (MgO), and seven faces' affinities 0.3 and 0.4 eV off on average, and up to 0.9 and 1.2; the surface energy is untested."}, "notes": ["The cut leaves half of one plane on each side, and a face that ends in a whole plane can have very different values.", "The cut breaks 6.3 Sn–Se (2.55 Å) bonds per nm², for the two new faces together.", "The slab is bare and stoichiometric. A learned potential (PET-OMat) chose its cut and starting positions, from which r²SCAN+rVV10 relaxed it, with its middle held. A reconstruction may have been missed.", "The remaining notes are on the crystal's structure and ground state.", "The gap in r²SCAN+rVV10 is typically 20 to 30% too narrow, by our tests.", "With spin–orbit coupling a gap in r²SCAN+rVV10 is usually too narrow, so it needn't be nearer the real one than the gap without."], "caution": "Some of these results are doubtful; see the notes after them.", "values": {"surface_energy_J_per_m2": 0.67, "ionisation_energy_eV": 5.41, "electron_affinity_eV": 3.98, "ionisation_energy_hse06_eV": 5.67, "electron_affinity_hse06_eV": 3.71, "gap_at_face_eV": 1.43, "tensile_surface_stress_averaged_over_directions_N_per_m": 1.0, "outer_atoms_move_out_from_slab_middle_A": {"Sn": -0.22}}, "structure": {"cell": {"a": 5.627, "c": 11.143}, "sites": [["Zn", "4d", 0, 0.5, 0.25], ["Sn", "2a", 0, 0, 0], ["Se", "8i", 0.229, 0.229, 0.378]], "relaxed_in": "r²SCAN+rVV10", "starting_structure": "a calculated one, made by putting other elements into a structure from the Materials Project or the Crystallography Open Database and relaxing it with the learned potential PET-OMat", "slab": {"atoms": 56, "thickness_A": 22.3, "surface_cell": {"a": 5.63, "b": 11.25, "gamma": 90.0}}}, "ground_state": {"method": "r²SCAN+rVV10", "program": "dft", "energy_above_hull_meV_per_atom": 25, "magnetic_order": "none"}, "notes_on_the_results": {"notes": ["Relaxing forms new Se–Se bonds of 2.43 Å.", "It moves Sn atoms by up to 1.1 Å, so the values are of a face that has rearranged, and may no longer end as it was cut.", "The values leave out spin–orbit coupling, which takes the crystal's gap from 1.43 to 1.33 eV, and can move both band edges."]}, "run_times": {"this_property": ["The learned potential PET-OMat, first guess at the structure, which DFT may not use (7 atoms): 15 s on 4 vCPUs (AMD EPYC).", "The learned potential PET-OMat, screening and relaxations of candidate slabs, 3 runs (at most 128 atoms): from 59 s (1 face) to 6.6 min (13 faces) on 16 vCPUs, summing to 9.1 min.", "r²SCAN+rVV10 relaxation in a fixed cell, 6 runs (cell with vacuum): from 13 s (21 atoms, 9 k-points, 4 steps) to 45 s (42 atoms, 6 k-points, 6 steps) on 16 vCPUs, summing to 2.6 min.", "r²SCAN+rVV10 single point, 6 runs (cell with vacuum): from 10 s (21 atoms, 16 k-points) to 27 s (56 atoms, 8 k-points) on 16 vCPUs (AMD EPYC), summing to 1.8 min.", "r²SCAN+rVV10 single point, 6 runs: from 25 s (7 atoms, 80 k-points) to 93 s (28 atoms, 8 k-points, cell with vacuum) on 4 vCPUs (Intel Xeon), summing to 4.7 min.", "r²SCAN+rVV10 single point with band energies, 3 runs (cell with vacuum): from 63 s (56 atoms, 8 k-points, bands at 18 k-points) to 2.1 min (42 atoms, 8 k-points, bands at 18 k-points) on 16 vCPUs, summing to 4.3 min.", "r²SCAN+rVV10 single point with band energies, 2 runs (7 atoms, bands at 1 k-point): 6 s (75 k-points) and 7 s (5×5×5 k-mesh) on 4 vCPUs (Intel Xeon).", "HSE06 single point with band energies (7 atoms, 5×5×5 k-mesh, bands at 2 k-points): 19 s on 16 vCPUs (AMD EPYC).", "HSE06 single point, 3 runs (cell with vacuum): from 44 s (21 atoms, 9 k-points) to 1.8 min (42 atoms, 6 k-points) on 16 vCPUs (AMD EPYC), summing to 3.8 min.", "Together these used 6.2 vCPU-hours.", "These runs were for 3 cuts of its faces together."]}}